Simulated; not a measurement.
{"formula": "V4Co2C", "space_group": "Fd-3m", "property": "magnetocrystalline anisotropy and orbital moments", "method": {"name": "r²SCAN with spin–orbit coupling, by second variation with a local stand-in for r²SCAN's exchange–correlation kernel in the spins' response", "program": "dft", "known_error": "We haven't tested its orbital moments against measurements."}, "notes": ["Orbital moments are means over a site's atoms, within atomic spheres, in second variation, and positive where parallel to the atom's spin.", "The finest k-mesh has 125 points, with 176 empty bands and a smearing of 0.1 eV.", "An element's sites are numbered as they come in the structure.", "The remaining notes are on the crystal's structure and ground state.", "r²SCAN puts the magnetic metals Cr, Fe and Co too low in energy beside many of their compounds, so one that has been made can seem unstable, most of all where that element is among its competing phases.", "r²SCAN can give a metal moments that are too large, or that the real one lacks, and can choose the wrong order."], "values": {"anisotropy_constant_MJ_per_m3": null, "spin_magnetisation_T": 0.56, "orbital_moments_μB": {"spins along a": {"V1": -0.007, "V2": -0.005, "Co": 0.056}}}, "structure": {"origin_choice": 2, "cell": {"a": 10.851}, "sites": [["V", "16c", 0, 0, 0], ["V", "48f", 0.4394, 0.125, 0.125], ["Co", "32e", 0.2081, 0.2081, 0.2081], ["C", "16d", 0.5, 0.5, 0.5]], "relaxed_in": "r²SCAN", "starting_structure": "a calculated one from the Alexandria database"}, "ground_state": {"method": "r²SCAN", "program": "dft", "energy_above_hull_meV_per_atom": 20, "magnetic_order": "ferromagnetic"}, "notes_on_the_results": {"notes": ["Spin–orbit coupling is added to the collinear state by second variation. In r²SCAN the spin moments within atomic spheres are V1 −0.18, V2 0.41, Co 1.32, C −0.05 μB.", "The crystal and its order are cubic, so to second order in the coupling no direction is favoured. The fourth-order constant that is left isn't calculated. In a metal it is usually some hundredths of a MJ/m³, but can be much more where an atom has a large orbital moment."]}, "run_times": {"this_property": ["r²SCAN single point with force-theorem magnetic anisotropy (28 atoms, 5×5×5 k-mesh, spin-polarised): 1.9 min on 16 vCPUs (Intel Xeon)."]}}